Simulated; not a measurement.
{"formula": "Gd2Cl3", "space_group": "C2/m", "property": "infrared spectrum", "method": {"name": "r²SCAN+rVV10, from the harmonic vibrations at Γ and the Born charges, with those charges from Berry phases, and with the electronic permittivity in HSE06", "program": "dft", "known_error": "In our tests of r²SCAN on 200 measured infrared and Raman lines of 41 crystals, half of the frequencies were within 1.6% and nine in ten within 7%, soft ones worst, but no intensity was compared with a measurement; none of those tests was on a magnet."}, "notes": ["In our tests HSE06's electronic permittivity was 5% below the measured one in MnO, and 7 to 25% below PBEsol+U's in four oxides.", "By symmetry, the optical modes are 10Ag + 5Bg, seen in Raman spectra alone; and 4Au + 8Bu, seen in infrared spectra alone.", "Only a few kinds of bond are examined in naming a mode's motion, so it may also stretch others.", "The lines are at their harmonic, transverse frequencies. Stability away from Γ wasn't calculated. Intensities are areas, averaged over directions and for a mole of the formula as it's written. A relative one has the largest as 100, and is null where symmetry forbids the line. Brackets give the direction of the field that is absorbed. Only the main shares of the kinetic energy are given.", "The remaining notes are on the crystal's structure and ground state.", "r²SCAN+rVV10 can choose the wrong magnetic order, or give one to a crystal that really has none."], "caution": "Some of these results are doubtful; see the notes after them.", "structure": {"cell": {"a": 15.287, "b": 3.882, "c": 10.135, "beta": 117.94}, "sites": [["Gd", "4i", 0.0939, 0, 0.4517], ["Gd", "4i", 0.3624, 0, 0.2073], ["Cl", "4i", 0.1578, 0, 0.0086], ["Cl", "4i", 0.266, 0, 0.3787], ["Cl", "4i", 0.4519, 0, 0.7671]], "relaxed_in": "r²SCAN+rVV10", "starting_structure": "a measured one from the Crystallography Open Database"}, "values": {"infrared_active_lines": 12, "strongest_line_cm-1": 192, "its_intensity_km_per_mol": 112, "total_intensity_km_per_mol": 719, "highest_polar_longitudinal_frequency_cm-1": 244, "lines": [{"frequency_cm-1": 67, "symmetry": "Bg", "relative_intensity": null, "raman_active": true, "kinetic_energy": "Gd 80%, Cl 20%"}, {"frequency_cm-1": 69, "symmetry": "Bg", "relative_intensity": null, "raman_active": true, "kinetic_energy": "Gd 92%"}, {"frequency_cm-1": 72, "symmetry": "Ag", "relative_intensity": null, "raman_active": true, "kinetic_energy": "Gd 86%"}, {"frequency_cm-1": 74, "symmetry": "Au (∥ b)", "relative_intensity": 0, "raman_active": false, "kinetic_energy": "Gd 75%, Cl 25%"}, {"frequency_cm-1": 81, "symmetry": "Ag", "relative_intensity": null, "raman_active": true, "kinetic_energy": "Gd 71%, Cl 29%"}, {"frequency_cm-1": 84, "symmetry": "Bu (⊥ b)", "relative_intensity": 14, "raman_active": false, "kinetic_energy": "Gd 80%, Cl 20%"}, {"frequency_cm-1": 94, "symmetry": "Ag", "relative_intensity": null, "raman_active": true, "kinetic_energy": "Gd 85%"}, {"frequency_cm-1": 99, "symmetry": "Bu (⊥ b)", "relative_intensity": 20, "raman_active": false, "kinetic_energy": "Gd 84%, Cl 16%"}, {"frequency_cm-1": 116, "symmetry": "Ag", "relative_intensity": null, "raman_active": true, "kinetic_energy": "Gd 88%"}, {"frequency_cm-1": 136, "symmetry": "Au (∥ b)", "relative_intensity": 75, "raman_active": false, "kinetic_energy": "Cl 81%, Gd 19%", "motion": "stretches Gd–Cl"}, {"frequency_cm-1": 154, "symmetry": "Bg", "relative_intensity": null, "raman_active": true, "kinetic_energy": "Cl 93%", "motion": "stretches Gd–Cl"}, {"frequency_cm-1": 164, "symmetry": "Bu (⊥ b)", "relative_intensity": 89, "raman_active": false, "kinetic_energy": "Cl 84%, Gd 16%", "motion": "stretches Gd–Cl"}, {"frequency_cm-1": 167, "symmetry": "Au (∥ b)", "relative_intensity": 13, "raman_active": false, "kinetic_energy": "Cl 96%"}, {"frequency_cm-1": 168, "symmetry": "Bg", "relative_intensity": null, "raman_active": true, "kinetic_energy": "Cl 99%"}, {"frequency_cm-1": 174, "symmetry": "Bu (⊥ b)", "relative_intensity": 64, "raman_active": false, "kinetic_energy": "Cl 83%, Gd 17%", "motion": "stretches Gd–Cl"}, {"frequency_cm-1": 176, "symmetry": "Ag", "relative_intensity": null, "raman_active": true, "kinetic_energy": "Cl 90%", "motion": "stretches Gd–Cl"}, {"frequency_cm-1": 183, "symmetry": "Au (∥ b)", "relative_intensity": 74, "raman_active": false, "kinetic_energy": "Cl 73%, Gd 27%", "motion": "stretches Gd–Cl"}, {"frequency_cm-1": 186, "symmetry": "Ag", "relative_intensity": null, "raman_active": true, "kinetic_energy": "Cl 89%"}, {"frequency_cm-1": 192, "symmetry": "Bu (⊥ b)", "relative_intensity": 100, "raman_active": false, "kinetic_energy": "Cl 86%", "motion": "stretches Gd–Cl"}, {"frequency_cm-1": 197, "symmetry": "Bg", "relative_intensity": null, "raman_active": true, "kinetic_energy": "Cl 80%, Gd 20%", "motion": "stretches Gd–Cl"}, {"frequency_cm-1": 209, "symmetry": "Ag", "relative_intensity": null, "raman_active": true, "kinetic_energy": "Cl 83%, Gd 17%", "motion": "stretches Gd–Cl"}, {"frequency_cm-1": 215, "symmetry": "Bu (⊥ b)", "relative_intensity": 94, "raman_active": false, "kinetic_energy": "Cl 91%", "motion": "stretches Gd–Cl"}, {"frequency_cm-1": 219, "symmetry": "Ag", "relative_intensity": null, "raman_active": true, "kinetic_energy": "Cl 89%", "motion": "stretches Gd–Cl"}, {"frequency_cm-1": 220, "symmetry": "Bu (⊥ b)", "relative_intensity": 92, "raman_active": false, "kinetic_energy": "Cl 87%", "motion": "stretches Gd–Cl"}, {"frequency_cm-1": 231, "symmetry": "Ag", "relative_intensity": null, "raman_active": true, "kinetic_energy": "Cl 89%", "motion": "stretches Gd–Cl"}, {"frequency_cm-1": 233, "symmetry": "Bu (⊥ b)", "relative_intensity": 4, "raman_active": false, "kinetic_energy": "Cl 83%, Gd 17%", "motion": "stretches Gd–Cl"}, {"frequency_cm-1": 244, "symmetry": "Ag", "relative_intensity": null, "raman_active": true, "kinetic_energy": "Cl 90%", "motion": "stretches Gd–Cl"}]}, "ground_state": {"method": "r²SCAN+rVV10", "program": "dft", "energy_above_hull_meV_per_atom": 0, "magnetic_order": "antiferromagnetic"}, "notes_on_the_results": {"notes": ["The second strongest line, at 215 cm⁻¹, is 94% as strong as the strongest, so a small error could make them change places.", "The Born charges, as means over directions and each element's atoms, are 1.97 for Gd and −1.31 for Cl. A line's dipole needn't follow from the mean Born charges, since their principal values run from 0.54 to 3.74 for Gd and from −2.70 to −0.55 for Cl.", "The remaining notes are on the crystal's structure and ground state.", "At its size, the gap in r²SCAN+rVV10 is typically 20 to 40% too narrow, by our tests, and can be under half the real one."]}, "run_times": {"this_property": ["r²SCAN+rVV10 finite-difference Γ-point phonons with their ground state (10 atoms, 144 k-points, spin-polarised): 11 min on 16 vCPUs (AMD EPYC).", "r²SCAN+rVV10 single point with Berry-phase polarisation, 21 runs (10 atoms, 10×10×10 k-mesh, spin-polarised): 98 s to 4.5 min each on 16 vCPUs (AMD EPYC), summing to 56 min.", "HSE06 single point (10 atoms, 36 k-points, spin-polarised): 61 s on 16 vCPUs (AMD EPYC).", "HSE06 DFPT permittivity and Born charges with their ground state (10 atoms, 36 k-points, further k-points of its own for the field's response, spin-polarised): 6.9 min on 32 vCPUs (AMD EPYC).", "Together these used 22 vCPU-hours."]}}